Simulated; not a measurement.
{"title": "A matched pair for the selective deposition of HfO₂: HfCl₄, with no inhibitor, on W₂N(001) and on SiO₂", "precursor": "HfCl₄ [hafnium tetrachloride]", "series": ["Selective deposition: HfCl₄ [hafnium tetrachloride], with no inhibitor, on two surfaces. The first is each member in turn, and the second is amorphous SiO₂ with 4.1 OH per nm²", "Selective deposition: each precursor, with no inhibitor, on two surfaces. The first is bare tetragonal W₂N(001), of the β-Mo₂N type, and the second is amorphous SiO₂ with 4.1 OH per nm²"], "method": "Plane-wave PAW DFT, on periodic slabs. Learned potentials quenched any glass and proposed the poses and paths, and r²SCAN+rVV10 refined the lowest, so it gives the structures, bond lengths and charges. The other functionals' energies are single points on those structures, with hybrids only where the slab has a gap. A lower pose or path may exist, and only a few sorts of first reaction were searched.", "known_errors": "Such calculations failed our test of whether they predict a measured selectivity. A kinetic rule, which we fixed beforehand, turned their energies into a call of growth on one surface, on the other, or with no selectivity. It was right for 22 of 50 published cases (44%), where always saying “no selectivity” is right for 25. Of the 25 selective cases it got 6 and had 3 backwards, and it called 9 of the other 25 selective. Where all the functionals agreed it was right for 19 of 38. On 24 further cases it got 11, as does that same guess. This tests the slabs, the energies and that rule together, and says nothing of any one energy's accuracy. The simpler comparisons of rates that are given here weren't tested themselves, and neither they nor the methods' agreement should be read as a forecast of whether or where a film grows. Each surface is one small, ideal patch, which is taken to stay as it is. A rate is that of the most reactive site that was found, however scarce, so a face with few such sites can seem as reactive as one with many. Steps, grain boundaries, dirt, later reactions, the precursor's decomposition in the gas and the growth of nuclei are left out, so a ratio of first steps' rates isn't a film's selectivity. This method's transition states missed our check against measurements: r²SCAN+rVV10 put 18 of 19, mostly of small molecules on silicon and metals, lower against the gas than experiments do, and was off by 0.38 eV on average (76% of their mean size, or 3.7 decades in a rate at 250 °C), and rev-vdW-DF2 by 0.30 eV (59%). A second check judged r²SCAN+rVV10's mean errors by pass marks that we fixed beforehand. Its measurements are mostly of small molecules, and its desorptions mostly of weakly bound ones, near 200 K. The 55 free-energy barriers to desorption from metals were 22% off, mostly too high, which passes, but is no better than guessing one value for all (rev-vdW-DF2 was 30% off, mostly too low, and misses). Without Au and Ag r²SCAN+rVV10's error is 32%, which would miss. The 31 on bare oxides and graphite were 18% off, which passes (rev-vdW-DF2 was 29% off, and misses). The 20 prefactors of desorption were 1.5 decades off, mostly too high, which only just passes, but is no better than guessing one value for all. The 16 free-energy barriers to a first reaction on metals were 26% off, mostly too low, which misses (rev-vdW-DF2 was 26% off, mostly too low, and misses). The 14 free-energy barriers to a layer's decomposition on metals were 51% off, mostly too high, which misses, and is no better than guessing one value for all (rev-vdW-DF2 was 50% off, and misses). The worst was four times too high, in a perfect layer that left its fragments no free site, and 3 more layers gave no value. The 10 chances that a precursor reacts at a collision were 4.2 decades off, too high in 8, which misses, and is no better than guessing one value for all (rev-vdW-DF2 was 4.0 decades off, too high in 8, and misses). About half of those references are our estimates from the dose that saturates a face, whereas the calculation is for its best site. The 12 chances that H₂ or CH₄ reacts at a collision with a metal were 1.6 decades off, too high in 12, which passes (rev-vdW-DF2 was 1.0 decades off, too high in 10, and passes). The 43 full layers' densities were 27% off, which misses. On metals the outcome was right for 42 of 43 molecules that react on heating, and 18 of 27 that leave whole, which misses. Another 5 of its slowest cases hadn't ended. No rate was checked for a precursor of Mo, Ru or Hf, on a native oxide, or for any precursor on a layer. The W₂N(001) slab isn't in its lowest form. The values here count from the slab as it was prepared, unless they say otherwise. The SiO₂ slab isn't in its lowest form. The values here count from the slab as it was prepared, unless they say otherwise.", "definitions": "Energies are electronic ones, in eV, with no zero-point term. A binding energy, a top and a reaction energy count from the surface and the molecule apart, and are negative where they lie lower. A reaction's top is its highest saddle, or what stands in for one, and its products may lie higher still. Its barrier is that top above the whole molecule's bound state, as it's given. No barrier was searched between that state and the gas or a path's start, so the desorption barrier is taken as the binding's size. A reaction's values are those of the site where its path was followed, and its product may lie lower at another. A table of the fastest reaction's rates takes each method's own fastest at each temperature. A star marks what is bound to the surface, and ·H a molecule or ligand that has taken up a hydrogen.", "rates": {"about": "Rates are by transition-state theory, from each named method's energies on r²SCAN+rVV10's structures, with a value for each temperature. The spread is the range of the methods' logarithms. rev-vdW-DF2 and optB88-vdW are close kin, so their agreement shows little. Gases are ideal, with their translation, rigid rotation, symmetry number and spin. Calculated vibrations are r²SCAN+rVV10's harmonic ones, of the whole molecule and of the surface's light atoms that it engages. A small imaginary one counts as real, and any under 50 cm⁻¹ is raised to that. Every site is taken to cover 0.2 nm², to match the calculated one, to ignore its neighbours and to trap each molecule that strikes it while it's empty. Desorption follows from that by detailed balance. “At once” marks a constant over kT/h, about 10¹³ s⁻¹, where this theory fails and no spread is given. A reaction's rate is how fast an unreacted site is converted for good, if that were its only reaction. A product can fall back until its by-product leaves, or until a further step uses it up, which is assumed to take a second. Only the time that a site spends unreacted is counted, so a rate can exceed that step's. The rate includes the wait for a molecule, so it can't exceed the collisions, and methods that all reach that limit may still differ on the barrier. Tunnelling, other conformers and a weakly bound molecule's free gliding are left out, so the spread isn't the whole error. These are single steps on an ideal face, and not rates of growth.", "celsius": [150, 250, 350], "pressures_Pa": {"precursor": 10}}, "surfaces": {"W₂N(001)": {"is": "bare tetragonal W₂N(001), of the β-Mo₂N type", "note": "This ordered crystal is a model of the cubic phase, whose N atoms are disordered.", "work_function_eV": {"r²SCAN+rVV10": 3.89}}, "SiO₂": {"is": "amorphous SiO₂ with 4.1 OH per nm²", "note": "This is one patch of 1.5 nm² of one glass, whose sites differ from each other and from other patches'. It has strained small rings, and hollows about 5 Å deep.", "slab's_band_edges_from_the_vacuum_eV": {"r²SCAN+rVV10": {"highest_filled": -8.15, "lowest_empty": -1.93}, "HSE06-D3(BJ)": {"highest_filled": -9.09, "lowest_empty": -1.75}}}}, "precursor_on_the_clean_surfaces": {"W₂N(001)": {"cell": "1.46 nm², 96 atoms before the gas, 3×3 k-points and 510 eV", "whole_molecule": {"held_by": "4 bonds between its Cl and the face's W", "shortest_distances_Å": {"its Cl to the face's W": 2.51}, "its_most_stretched_bond": "Hf–Cl, by 9%", "bader_charge_of_the_bound_molecule_e": -0.8, "binding_energy_eV": {"r²SCAN+rVV10": -4.76, "rev-vdW-DF2": -4.01, "optB88-vdW": -3.96, "spread": "0.80 eV (17%)"}, "vibrations": "calculated", "desorption": {"log10_prefactor_per_second_at_250_C": 18.7, "log10_rate_constant_per_second": {"r²SCAN+rVV10": [-36.7, -26.1, -18.9], "rev-vdW-DF2": [-27.7, -18.8, -12.8], "optB88-vdW": [-27.2, -18.4, -12.5], "spread": [9.5, 7.7, 6.4]}}}, "fastest_reaction_by_r²SCAN+rVV10_at_250_C": {"equation": "HfCl₄ → HfCl₃* + Cl*", "doubts": ["Some of these results are doubtful; see the notes after them."], "sort": "scission of its Hf–Cl bond", "lengths_at_its_top_Å": {"Hf–Cl, parting": 4.16}, "bader_charge_of_the_gas's_atoms_at_its_end_e": -0.94, "barrier_eV": {"r²SCAN+rVV10": 0.83, "rev-vdW-DF2": 0.83, "optB88-vdW": 0.81, "spread": "0.02 eV (2%)"}, "top_eV": {"r²SCAN+rVV10": -3.93, "rev-vdW-DF2": -3.17, "optB88-vdW": -3.15, "spread": "0.78 eV (20%)"}, "reaction_energy_eV": {"r²SCAN+rVV10": -4.01, "rev-vdW-DF2": -3.27, "optB88-vdW": -3.26, "spread": "0.75 eV (19%)"}, "vibrations": "calculated", "log10_prefactor_per_second_at_250_C": 13.2, "notes_on_the_results": {"doubts": ["By r²SCAN+rVV10 at 250 °C its product mostly falls back, so its rate rests on the assumed further step, and would be higher if that is quicker, as when its parts move apart on the metal or one of them desorbs."]}}, "log10_rate_of_the_fastest_reaction_per_site_per_second": {"r²SCAN+rVV10": [-8.0, -6.3, -5.1], "rev-vdW-DF2": [-7.9, -6.2, -5.1], "optB88-vdW": [-7.4, -5.8, -4.8], "spread": [0.6, 0.5, 0.3]}}, "SiO₂": {"cell": "1.45 nm², 101 atoms before the gas, 1×1 k-points and 540 eV", "whole_molecule": {"held_by": "2 bonds between its Hf and the face's O and 2 hydrogen bonds between its Cl and the face's H", "shortest_distances_Å": {"its Hf to the face's O": 2.32, "its Cl to the face's H": 2.36}, "its_most_stretched_bond": "Hf–Cl, by 6%", "bader_charge_of_the_bound_molecule_e": -0.04, "binding_energy_eV": {"r²SCAN+rVV10": -1.32, "rev-vdW-DF2": -1.03, "optB88-vdW": -1.28, "HSE06-D3(BJ)": -1.36, "ωB97M-V": -1.44, "spread": "0.41 eV (31%)"}, "vibrations": "calculated", "desorption": {"log10_prefactor_per_second_at_250_C": 17.4, "log10_rate_constant_per_second": {"r²SCAN+rVV10": [3.0, 5.7, 7.6], "rev-vdW-DF2": [6.4, 8.5, 9.9], "optB88-vdW": [3.5, 6.2, 8.0], "HSE06-D3(BJ)": [2.5, 5.4, 7.3], "ωB97M-V": [1.6, 4.6, 6.7], "spread": [4.8, 3.9, 3.2]}}}, "fastest_reaction_by_r²SCAN+rVV10_at_250_C": {"equation": "O–H* + HfCl₄ → O–HfCl₃* + HCl", "sort": "exchange of its Cl with the face's O–H", "lengths_at_its_top_Å": {"O–H, parting": 1.39, "H–Cl, forming": 1.43, "Hf–O, forming": 2.1}, "barrier_eV": {"r²SCAN+rVV10": 0.59, "rev-vdW-DF2": 0.57, "optB88-vdW": 0.59, "HSE06-D3(BJ)": 0.63, "ωB97M-V": 0.72, "spread": "0.15 eV (25%)"}, "top_eV": {"r²SCAN+rVV10": -0.73, "rev-vdW-DF2": -0.47, "optB88-vdW": -0.69, "HSE06-D3(BJ)": -0.73, "ωB97M-V": -0.72, "spread": "0.26 eV (36%)"}, "reaction_energy_with_the_by_product_in_the_gas_eV": {"r²SCAN+rVV10": -0.56, "rev-vdW-DF2": -0.43, "optB88-vdW": -0.59, "HSE06-D3(BJ)": -0.66, "ωB97M-V": -0.67, "spread": "0.24 eV (43%)"}, "desorption_barrier_of_the_by_product_eV": {"r²SCAN+rVV10": 0.5, "rev-vdW-DF2": 0.4, "optB88-vdW": 0.49, "HSE06-D3(BJ)": 0.43, "ωB97M-V": 0.49, "spread": "0.10 eV (20%)"}, "vibrations": "calculated", "log10_prefactor_per_second_at_250_C": 12.5}, "log10_rate_of_the_fastest_reaction_per_site_per_second": {"r²SCAN+rVV10": [4.2, 4.1, 4.0], "rev-vdW-DF2": [4.1, 3.7, 3.1], "optB88-vdW": [4.2, 4.1, 4.0], "HSE06-D3(BJ)": [4.2, 4.1, 4.0], "ωB97M-V": [4.1, 4.1, 4.0], "spread": [0.1, 0.4, 0.9]}}}, "comparison": {"about": "These are calculated steps on ideal slabs, and no forecast of whether or where a film grows, even where the methods agree. A rule that we built on such steps called 22 of 50 published cases of selective deposition rightly (44%), where always saying “no selectivity” gets 25. What follows comes from the same states as the rates above. The precursor's uptake is how often an empty site gains it for at least a second. Where the bound molecule stays that long, every collision is assumed to count, less any that a calculated saddle before that state turns back. Otherwise it's the collisions times the chance of its likeliest reaction that leaves its central atom there. It has a range where a product can fall back or carry that atom off, or where the whole molecule, if it ignored its neighbours, would fill most sites but leaves within a second, as the further step that uses that state up takes a second or no time. Where r²SCAN+rVV10 has a by-product leave within that second, its calculated exit is the further step, and gives no range.", "log10_of_the_precursor's_uptake_on_W₂N(001)_over_that_on_SiO₂": {"r²SCAN+rVV10": [0.0, 0.0, 0.0], "rev-vdW-DF2": [0.1, 0.4, 1.0], "optB88-vdW": [0.0, 0.0, 0.1], "spread": [0.1, 0.4, 1.0]}, "at_250_C": "By r²SCAN+rVV10, on W₂N(001) the precursor binds by 4.8 eV and stays, and is assumed to be taken up at every collision, which is an upper limit, as any barrier on its way in is left out. On SiO₂ the precursor is taken up by reacting (O–H* + HfCl₄ → O–HfCl₃* + HCl), at about 10^4 s⁻¹. Its calculated uptake is within tenfold on the two by all 3 methods. It's over 1 s⁻¹ on both by all 3 methods."}, "run_times": {"about": "Measured hours of all the calculations that this pair draws on, most of which other records share. A card is a GPU.", "programs": ["dft", "dft", "PET-MAD-S 1.6.0", "dft-python", "simple-dftd3 1.7"], "r²SCAN+rVV10": {"core_hours": 443.65}, "rev-vdW-DF2": {"core_hours": 21.06}, "optB88-vdW": {"core_hours": 18.82}, "HSE06-D3(BJ)": {"core_hours": 0.09, "card_hours": 0.02}, "ωB97M-V": {"core_hours": 0.2, "card_hours": 0.05}, "searches, and other runs": {"core_hours": 69.82, "card_hours": 0.03}}}